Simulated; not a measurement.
{"formula": "EuMgPb2", "space_group": "P4/mmm", "property": "electric field gradients and quadrupole couplings", "method": {"name": "r²SCAN", "program": "dft", "known_error": "In our tests on 74 crystals, none a known magnet or with a U, 83 quadrupole couplings lay typically 10% from the measured ones, but small ones can be far off, and in four salts with nearly degenerate d orbitals Fe's Mössbauer splittings were mostly 1.6 to 3 times too large."}, "notes": ["The gradients are for atoms at rest. Vzz is the tensor's principal value of largest size. A coupling is the size of eQVzz/h, for the isotope's tabulated quadrupole moment Q (Stone, IAEA, INDC(NDS)-0833, 2021).", "Spin–orbit coupling is left out, which can move the gradients at and beside Eu and Pb. In our tests it moved some heavy elements' by next to nothing, and Bi's in Bi₂Se₃ by over half.", "We haven't compared a gradient at Eu with measurement, so the known error doesn't cover it.", "We haven't compared a gradient at Pb with measurement, so the known error doesn't cover it.", "The gradients are those of the magnetic state, whose order, uneven filling of the orbitals or slight distortion can give a site a gradient or an asymmetry that the structure's symmetry forbids. Where it makes a site's atoms differ, the largest is given. An NQR line leaves out the hyperfine field of that order, which would split it.", "The remaining notes are on the crystal's structure and ground state.", "r²SCAN puts Eu's filled 4f levels too high, which narrows the gap of a compound of divalent Eu or closes it, and its volume can be 5% too small.", "r²SCAN can choose the wrong magnetic order in a metal."], "caution": "Some of these results are doubtful; see the notes after them.", "structure": {"cell": {"a": 4.943, "c": 4.58}, "sites": [["Eu", "1a", 0, 0, 0], ["Mg", "1c", 0.5, 0.5, 0], ["Pb", "2e", 0, 0.5, 0.5]], "relaxed_in": "r²SCAN", "starting_structure": "a calculated one from the Alexandria database"}, "values": {"sites": {"Eu": {"Vzz_1e21_V_per_m2": -1.82, "asymmetry": 0.0, "isotope": "151Eu", "quadrupole_coupling_size_MHz": 39.8, "highest_NQR_line_MHz": 11.9}, "Mg": {"Vzz_1e21_V_per_m2": 0.21, "asymmetry": 0.0, "Vzz_axis": "along c", "isotope": "25Mg", "quadrupole_coupling_size_MHz": 1.02, "highest_NQR_line_MHz": 0.306}, "Pb": {"Vzz_1e21_V_per_m2": -37.9, "asymmetry": 0.95}}}, "ground_state": {"method": "r²SCAN", "program": "dft", "energy_above_hull_meV_per_atom": 33, "magnetic_order": "antiferromagnetic"}, "notes_on_the_results": {"notes": ["At Eu and Pb, a coarser mesh of k-points may change the gradient by up to a quarter, or by 0.04 × 10²¹ V/m² where it is small.", "Where the asymmetry is near 1, Vzz's sign and axis say little.", "The remaining notes are on the crystal's structure and ground state.", "Spin–orbit coupling takes the ground state's density of states at the Fermi level from 0.49 to 0.61 per eV per atom."]}, "run_times": {"this_property": ["r²SCAN single point with electric field gradients, 2 runs (8 atoms, spin-polarised): 41 s (882 k-points) and 65 s (1,764 k-points) on 16 vCPUs (Intel Xeon)."]}}